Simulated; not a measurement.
{"material": "amorphous Hf₇₇Si₉Zr₉Ta₅ oxide", "nominal_atomic_percent": {"Hf": 25.45, "O": 66.94, "Si": 2.98, "Ta": 1.65, "Zr": 2.98}, "how_its_cells_were_made": "The learned potential PET-MAD-S 1.6 cooled 6 melts of about 101 atoms (starting temperature 4200 to 4500 K) at 92 to 99 K/ps, with its pressure corrected to DFT's, to 45% of their starting temperature, and then to 300 K in a few ps. VASP, in r²SCAN+rVV10 without spin, then relaxed each glass's atoms and volume at 0 K. Springs kept the hot anions from pairing. So fast a quench leaves more disorder than a real glass has, and the composition may really crystallise or unmix.", "cells": 6, "density": {"method": "The volume that VASP's r²SCAN+rVV10 gave after the learned potential's quench.", "known_error": "It was 4% from the measured density (root mean square) in 45 oxide glasses and dense films.", "g_per_cm3": 8.65}, "thermal_conductivity": {"method": "Calculated by the harmonic theory of Allen and Feldman, in r²SCAN+rVV10 without spin, by our plane-wave PAW DFT code. That relaxed each cell's atoms again at its volume, to 0.003 eV/Å, and found its force constants by perturbation theory, at 500 eV and Γ. They were interpolated to 4×4×4 wavevectors, with the long-ranged forces of the Born charges. A mode's diffusivity sums its couplings to the others by the heat flux, and we gave that sum's delta function a Gaussian's standard deviation of 1.1 to 1.2 meV, which is four spacings of the lower half of the modes. The modes have Bose–Einstein statistics, and the structure is frozen at every temperature. Anharmonicity, the long free paths of sound waves, any electrons' heat and a film's interfaces are left out.", "known_error": "It usually reads low, and it failed its check on films. For about 55 bulk oxide glasses at room temperature, it gave a median 0.8 of the measured value, and 0.65 to 1.1 for eight in ten. About a quarter of those were measured as diffusivities, which we multiplied by our own heat capacities. For 19 oxide and nitride films the median was 0.8 too, but that range was 0.5 to 1.6, and it predicted the changes between one laboratory's films no better than assuming none. In–Zn and In–Ga–Zn oxides read 0.45 to 0.75, and no oxide of Hf or Zr could be checked. Other temperatures are nearly unchecked, and the cold values can be much lower still, as Si₃N₄'s was at 100 K.", "numerical_tests": "In tests on three to fourteen oxide cells each, other k-points, a higher cutoff or HSE06 moved the value at 300 K by under 2%. Twice the atoms moved Al₂O₃'s by 2%, and SiO₂'s by −1 ± 8%. VASP's force constants, with our own sum, agreed within 3% in two cells.", "cautions": ["Some of these results are doubtful; see the notes after them."], "at_300_k_w_per_m_k": 0.842, "its_standard_error_over_the_cells": 0.02, "by_cell_at_300_k_w_per_m_k": {"1": 0.749, "2": 0.897, "3": 0.826, "4": 0.865, "5": 0.838, "6": 0.877}, "thermal_diffusivity_at_300_k_mm2_per_s": 0.331, "by_temperature_w_per_m_k": {"100 K": 0.409, "150 K": 0.567, "200 K": 0.688, "250 K": 0.777, "300 K": 0.842, "400 K": 0.923, "500 K": 0.969, "600 K": 0.997}, "notes_on_the_results": {"cautions": ["In cell 6, the Bragg reflections are near or over our limit for a glass, so there may be some crystalline order.", "In cell 5, some interpolated modes away from Γ are imaginary, and are left out."]}}, "minimum_thermal_conductivity": {"method": "Cahill and Pohl's formula, for comparison, with the speeds of sound from Voigt's averages of VASP's r²SCAN+rVV10 elastic constants. For those a learned potential proposed how the ions follow a strain.", "known_error": "For about 75 oxides and nitrides, the value at 300 K was a median 1.0 times the measured one, and 0.7 to 1.6 for eight in ten. Such cells' Young's moduli average about a fifth under the measured ones, so the speeds are probably a tenth low.", "longitudinal_and_transverse_speeds_km_per_s": [4.84, 2.5], "at_300_k_w_per_m_k": 0.94, "at_high_temperature_w_per_m_k": 1.0}, "thermodynamics": {"method": "Our harmonic sums over the same r²SCAN+rVV10 modes of our DFT code, at constant volume.", "known_error": "They weren't checked against measurements. They leave out anharmonicity, expansion, the glass transition and the configurational entropy.", "heat_capacity_j_per_g_k": {"100 K": 0.122, "150 K": 0.182, "200 K": 0.23, "250 K": 0.267, "300 K": 0.294, "400 K": 0.33, "500 K": 0.351, "600 K": 0.364}, "vibrational_entropy_at_300_k_j_per_k_and_mole_of_atoms": 19.5, "zero_point_energy_mev_per_atom": 71.3}, "vibrations": {"method": "Our sums over the same harmonic r²SCAN+rVV10 modes and Allen–Feldman diffusivities of our DFT code, with the cells pooled. A participation ratio is 1 where all atoms share a mode's energy equally.", "known_error": "They weren't checked against measurements. In four cells of various glasses, VASP's wavenumbers agreed within about 5 cm⁻¹ (root mean square). So small a cell describes the lowest band poorly, and overstates a localised mode's participation ratio.", "columns": ["per cent of the modes", "their mean diffusivity in mm²/s", "per cent of the conductivity at 300 K", "their mean participation ratio at Γ", "per cent of the infrared intensity at Γ, by the Born charges of every cell"], "by_wavenumber_per_cm": {"0 to 100": [9.3, 0.53, 19.9, 0.21, 1.0], "100 to 200": [18.4, 0.367, 26.4, 0.29, 5.0], "200 to 300": [15.0, 0.266, 14.6, 0.36, 15.2], "300 to 400": [13.3, 0.297, 12.8, 0.34, 24.2], "400 to 500": [13.1, 0.305, 11.3, 0.33, 22.2], "500 to 600": [12.3, 0.274, 8.0, 0.3, 13.8], "600 to 700": [7.4, 0.311, 4.4, 0.27, 6.2], "700 to 800": [5.6, 0.227, 2.0, 0.19, 4.0], "800 to 900": [3.4, 0.102, 0.4, 0.08, 3.8], "900 to 1000": [1.5, 0.058, 0.1, 0.04, 2.7], "1000 to 1100": [0.7, 0.055, 0.0, 0.03, 1.9], "1100 to 1200": [0.1, 0.085, 0.0, 0.02, 0.2]}}, "dielectric_response": {"method": "Perturbation theory in r²SCAN+rVV10 by our DFT code, on a shifted 2×2×2 mesh, with the ions' part from the harmonic modes at Γ. One soft mode can dominate that part in a cell, so these are medians over every cell.", "known_error": "These weren't themselves checked against measurements. In 356 oxide cells both constants were a median 2% above those of a method in VASP, whose static constant erred by about 25% against measured oxides. That one was 1.6 to 1.8 times too high for five of nine films with much La or Zr, and only 0.4 to 0.6 of the four highest measured constants, those of Nb₂O₅, SrTa₂O₆, LaLuO₃ and a bismuth borate.", "electronic_dielectric_constant": 4.35, "static_dielectric_constant": 20.1, "mean_born_charges_e": {"Hf": 5.03, "O": -2.45, "Si": 3.57, "Ta": 5.67, "Zr": 5.17}}, "run_times": ["r²SCAN+rVV10 relaxation, perturbation theory with a field and Allen–Feldman sums in our DFT code, 6 runs (99 to 103 atoms): 650 to 887 s each on 16 vCPUs (AMD EPYC)."]}